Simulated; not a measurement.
{"material": "amorphous SiO₂/largely crystalline HfO₂ with an oxide layer of 50% Tb and 50% Tm", "family": "dipole layers between amorphous silica and largely crystalline hafnia", "design": {"dopant": "Tb", "codopant": "Tm", "share": 50}, "added_cations_1e14_per_cm2": {"Tb": 3.63, "Tm": 3.63}, "method": "Learned potentials made this structure. NEP89 quenched the two films, and PET-MAD relaxed them, and then, with every mass set to 25 u, melted the middle of the stack at 5000 K, held it at 3200 K for 4.5 ps, cooled it to 1400 K in 9 ps and then to 100 K, and relaxed it. r²SCAN in our DFT code at 500 eV (PAW, Γ point, dipole correction) then relaxed it for up to 12 steps, towards 0.12 eV/Å. Atoms tagged 0 stayed where the potentials put them, and those tagged 2 moved as one body. The undoped stacks' and crystalline oxides' values were calculated beforehand in our DFT code, with the same PAW files. A threshold shift is the vacuum step of a blank, which is the same stack with a layer of HfO₂, less this stack's. The learned potential is poor for open 4f shells, so it melted Y in place of Tb, and only the DFT relaxation tells the two apart. There Tb is trivalent, with its 4f electrons held in the core, so their levels are left out of the gap. The learned potential is poor for open 4f shells, so it melted Lu in place of Tm, and only the DFT relaxation tells the two apart. There Tm is trivalent, with its 4f electrons held in the core, so their levels are left out of the gap.", "check_against_measurements": "This method missed its check: for six elements, differences between mean shifts were 0.32 V off, where 0.25 was allowed and predicting no change gives 0.44. That supports a large change's direction, and not its size. The other quantities are unchecked. No measured shift was compared for Tb. No measured shift was compared for Tm.", "limits": "There is no silicon channel, gate metal or fixed charge, and the layer was put at the interface by hand. The potentials have no explicit long-range electrostatics. PET-MAD's energies favour large dipoles more than r²SCAN's do, so it probably exaggerates differences between layers. The slab's free faces can set its gap. The melt's height is fixed by an assumed volume for each oxide, which the added thickness mostly repeats.", "note": "This is one small glass. Its step scatters from glass to glass by 0.6 to 1.2 V, depending on the layer, so only the mean of many is a prediction. A state's shares are as our DFT code divides it among the atoms, and another division would give other shares.", "caution": "Some of these results are doubtful; see the notes after them.", "zero_of_the_shifts": "The blank only adds HfO₂ to HfO₂, which should shift nothing, yet its vacuum step lies 0.26 ± 0.05 V from that of the stack with no layer, for an unknown cause. So the zero of these shifts is unsure by about that much, and those from the blank were mostly more negative than the measured ones.", "threshold_shift_of_all_cells_V": {"mean": -0.295, "standard_error": 0.077, "cells": 128, "mean_from_the_stack_with_no_layer": -0.03}, "r2SCAN": {"vacuum_step_hafnia_less_silica_eV": -1.394, "slab_gap_eV": 4.435, "highest_filled_state_shares": {"O": 0.93, "Si": 0.03, "Hf": 0.0, "Tb": 0.0, "Tm": 0.03}, "lowest_empty_state_shares": {"O": 0.4, "Si": 0.0, "Hf": 0.6, "Tb": 0.0, "Tm": 0.0}, "threshold_shift_V": 0.378, "largest_force_left_eV_per_angstrom": 0.372, "dopants": {"Tb": {"effective_coordination_number": 5.72, "oxygen_bond_angstrom": 2.343, "share_of_its_oxygens_on_Si": 0.65, "share_of_its_oxygens_on_Hf": 0.35}, "Tm": {"effective_coordination_number": 4.98, "oxygen_bond_angstrom": 2.185, "share_of_its_oxygens_on_Si": 0.5, "share_of_its_oxygens_on_Hf": 0.31}}, "Si_O_Si_bridges": 40, "oxygens_on_one_Si": 16, "O_O_bonds": 0}, "structure_from_the_learned_potentials": {"cell_angstrom": [10.5, 10.5, 29.0], "elements": "O Si O O O Si Si Si Si O O Si O O O O Si O O O O O O Si O Si O O O O O Si O O O O Si O O Si O O Si O Si Si O O O Si Si Si Si O Si Si O Si O O O Si Si O O O O O O O O O O Hf O O O Hf Hf Hf O O O Hf O O O O Hf Hf Hf Hf O Hf Hf O O O O O Hf Hf O O O Hf Hf Hf O O O O O O O Hf O O O O O O O Hf O O Hf Hf Hf O O Hf O O O O Hf O O O O O O Hf Tb O Tm O Tb Tb O Tm Tm Tb O O O O O O Tm O O O", "tags": "10011101111111000001100011010111011110101011100001010001110100000111000122221112212121111111212211222121222122221112111221121212211122112211221211111111111111111111", "positions_angstrom": [[4.663, 3.399, 13.645], [4.524, 10.298, 5.83], [1.972, 4.996, 6.376], [3.165, 0.173, 9.581], [1.674, 4.644, 10.434], [3.893, 3.16, 12.266], [3.104, 3.962, 6.947], [1.197, 3.469, 11.418], [6.315, 9.209, 10.994], [0.947, 8.334, 10.423], [7.999, 6.625, 12.624], [1.632, 8.659, 11.869], [3.859, 1.67, 11.635], [7.687, 3.453, 10.688], [4.598, 0.019, 7.468], [3.506, 0.895, 5.167], [0.924, 6.164, 6.842], [7.426, 4.479, 6.224], [9.435, 8.549, 8.54], [0.642, 3.43, 14.929], [6.848, 0.187, 11.317], [1.912, 10.171, 6.772], [0.801, 6.593, 8.411], [9.848, 1.529, 6.175], [0.818, 8.335, 13.223], [8.064, 6.876, 11.036], [3.828, 8.836, 5.606], [8.907, 1.648, 12.074], [4.62, 3.964, 6.279], [2.29, 3.487, 12.685], [3.611, 6.527, 10.045], [10.442, 7.56, 9.41], [3.237, 8.404, 8.125], [8.086, 3.851, 13.345], [3.301, 3.507, 18.366], [5.769, 8.433, 12.29], [2.608, 0.875, 10.913], [7.57, 10.186, 7.424], [10.195, 3.858, 11.911], [2.565, 8.672, 6.65], [9.105, 9.655, 12.365], [9.697, 3.078, 6.581], [8.643, 3.214, 11.984], [7.568, 8.315, 10.485], [4.844, 6.066, 16.893], [2.15, 1.126, 6.05], [9.974, 0.565, 7.488], [9.91, 5.659, 6.458], [6.497, 2.114, 6.811], [3.172, 5.038, 9.919], [7.138, 0.727, 6.24], [8.5, 0.245, 11.38], [8.919, 4.444, 6.929], [8.658, 4.427, 8.548], [4.135, 9.626, 8.753], [7.324, 4.481, 9.478], [5.252, 9.131, 9.776], [0.36, 2.018, 15.656], [6.092, 4.233, 8.426], [1.441, 2.028, 10.702], [2.488, 2.455, 6.946], [8.942, 10.105, 8.306], [6.124, 3.7, 6.882], [1.508, 7.546, 6.168], [8.492, 1.073, 5.395], [6.971, 5.859, 10.292], [8.915, 0.253, 9.798], [9.515, 6.618, 10.372], [3.309, 4.565, 8.412], [6.03, 0.002, 5.294], [0.724, 1.404, 5.318], [4.203, 4.294, 11.098], [3.396, 2.641, 22.015], [5.146, 3.758, 22.296], [10.399, 5.168, 21.814], [5.14, 5.129, 23.765], [8.434, 4.877, 15.846], [5.871, 0.028, 16.027], [6.95, 5.077, 19.693], [6.899, 1.175, 23.406], [6.897, 10.418, 21.824], [4.185, 1.267, 16.746], [1.645, 10.379, 23.778], [5.225, 2.551, 18.017], [6.894, 7.892, 22.007], [3.359, 6.665, 16.54], [1.645, 9.056, 20.183], [9.376, 1.942, 16.286], [1.509, 7.91, 17.775], [3.425, 10.204, 19.728], [10.354, 5.496, 19.428], [1.374, 2.641, 18.713], [3.384, 5.169, 21.814], [8.619, 2.75, 17.972], [8.65, 3.757, 22.299], [8.643, 5.131, 23.766], [5.131, 9.147, 20.206], [4.961, 6.003, 18.565], [8.652, 10.379, 23.776], [5.147, 10.38, 23.779], [5.144, 9.01, 22.306], [3.398, 5.07, 19.666], [3.393, 10.417, 21.822], [1.867, 1.054, 19.723], [10.399, 2.642, 22.017], [3.39, 6.42, 23.4], [1.647, 3.759, 22.303], [10.478, 10.28, 19.672], [10.398, 10.419, 21.818], [10.392, 7.893, 22.01], [5.15, 2.322, 23.826], [1.639, 7.572, 23.829], [8.384, 6.38, 19.169], [6.439, 9.704, 17.692], [1.894, 6.391, 19.253], [3.398, 1.172, 23.406], [7.215, 1.636, 18.867], [10.364, 3.996, 18.128], [2.969, 9.506, 17.885], [1.649, 2.321, 23.833], [5.144, 7.569, 23.828], [1.97, 10.264, 11.877], [6.902, 4.018, 17.993], [6.891, 6.422, 23.395], [5.179, 3.992, 20.175], [6.889, 5.168, 21.81], [2.594, 10.496, 16.16], [8.644, 9.01, 22.302], [10.398, 1.17, 23.406], [1.543, 5.864, 14.397], [10.45, 6.609, 17.671], [6.734, 10.32, 19.57], [6.9, 2.643, 22.012], [8.64, 7.572, 23.827], [0.119, 9.311, 17.988], [1.552, 4.05, 20.188], [1.642, 9.01, 22.303], [3.392, 7.892, 22.016], [4.834, 1.116, 19.378], [4.809, 4.492, 16.302], [1.643, 5.13, 23.776], [8.648, 2.322, 23.833], [8.588, 9.552, 20.093], [10.392, 6.424, 23.4], [9.797, 5.38, 14.188], [3.007, 7.877, 12.231], [6.711, 7.677, 14.174], [7.167, 9.648, 14.83], [6.62, 3.817, 15.063], [9.824, 9.383, 14.358], [6.208, 6.786, 16.303], [8.376, 6.684, 16.942], [4.674, 6.671, 11.801], [2.77, 4.302, 14.962], [8.619, 3.982, 20.097], [10.007, 1.613, 18.981], [1.58, 1.905, 16.808], [8.943, 7.437, 15.04], [1.573, 8.688, 15.862], [0.798, 0.619, 14.912], [2.811, 7.598, 14.432], [4.72, 6.463, 13.921], [4.12, 9.673, 15.171], [6.524, 2.012, 16.28]]}, "structure_after_r2SCAN": {"cell_angstrom": [10.5, 10.5, 29.0], "elements": "O Si O O O Si Si Si Si O O Si O O O O Si O O O O O O Si O Si O O O O O Si O O O O Si O O Si O O Si O Si Si O O O Si Si Si Si O Si Si O Si O O O Si Si O O O O O O O O O O Hf O O O Hf Hf Hf O O O Hf O O O O Hf Hf Hf Hf O Hf Hf O O O O O Hf Hf O O O Hf Hf Hf O O O O O O O Hf O O O O O O O Hf O O Hf Hf Hf O O Hf O O O O Hf O O O O O O Hf Tb O Tm O Tb Tb O Tm Tm Tb O O O O O O Tm O O O", "tags": "10011101111111000001100011010111011110101011100001010001110100000111000122221112212121111111212211222121222122221112111221121212211122112211221211111111111111111111", "positions_angstrom": [[4.333, 3.311, 13.659], [4.524, 10.298, 5.83], [1.972, 4.996, 6.376], [3.121, 0.12, 9.59], [1.508, 4.45, 10.267], [3.647, 3.124, 12.234], [3.104, 3.962, 6.947], [0.984, 3.337, 11.306], [6.298, 9.194, 10.944], [0.952, 8.309, 10.385], [7.998, 6.682, 12.582], [1.583, 8.536, 11.861], [3.686, 1.635, 11.62], [7.563, 3.271, 10.558], [4.598, 0.019, 7.468], [3.506, 0.895, 5.167], [0.924, 6.164, 6.842], [7.426, 4.479, 6.224], [9.435, 8.549, 8.54], [0.141, 3.397, 14.485], [6.822, 0.17, 11.249], [1.912, 10.171, 6.772], [0.801, 6.593, 8.411], [9.848, 1.529, 6.175], [0.678, 8.091, 13.125], [8.053, 6.865, 10.996], [3.828, 8.836, 5.606], [8.792, 1.617, 12.14], [4.62, 3.964, 6.279], [2.043, 3.422, 12.59], [3.344, 6.484, 10.087], [10.432, 7.552, 9.392], [3.237, 8.404, 8.125], [7.805, 3.945, 13.13], [2.742, 3.747, 17.942], [5.701, 8.453, 12.226], [2.483, 0.77, 10.913], [7.57, 10.186, 7.424], [9.992, 3.815, 11.726], [2.565, 8.672, 6.65], [9.073, 9.603, 12.3], [9.697, 3.078, 6.581], [8.465, 3.161, 11.912], [7.515, 8.269, 10.413], [4.558, 6.315, 16.783], [2.15, 1.126, 6.05], [9.974, 0.565, 7.488], [9.91, 5.659, 6.458], [6.497, 2.114, 6.811], [3.005, 4.974, 9.905], [7.138, 0.727, 6.24], [8.47, 0.23, 11.367], [8.919, 4.444, 6.929], [8.658, 4.427, 8.548], [4.135, 9.626, 8.753], [7.318, 4.424, 9.462], [5.241, 9.076, 9.736], [-0.063, 2.018, 15.262], [6.092, 4.233, 8.426], [1.246, 1.848, 10.683], [2.488, 2.455, 6.946], [8.942, 10.105, 8.306], [6.124, 3.7, 6.882], [1.508, 7.546, 6.168], [8.492, 1.073, 5.395], [6.978, 5.779, 10.324], [8.915, 0.262, 9.792], [9.5, 6.605, 10.334], [3.309, 4.565, 8.412], [6.03, 0.002, 5.294], [0.724, 1.404, 5.318], [4.027, 4.254, 11.091], [2.903, 2.836, 21.68], [4.653, 3.952, 21.962], [9.906, 5.362, 21.48], [4.646, 5.323, 23.431], [8.203, 4.782, 15.665], [5.62, 0.357, 15.61], [6.52, 5.27, 19.419], [6.406, 1.369, 23.071], [6.404, 10.613, 21.489], [3.79, 1.658, 16.265], [1.152, 10.573, 23.443], [4.843, 2.851, 17.668], [6.4, 8.086, 21.672], [3.198, 7.14, 16.501], [1.175, 9.246, 19.776], [8.964, 1.816, 15.844], [1.155, 8.186, 17.676], [2.954, 10.527, 19.418], [9.903, 5.655, 19.236], [0.804, 2.855, 18.359], [2.891, 5.363, 21.48], [8.1, 2.941, 17.327], [8.157, 3.951, 21.964], [8.15, 5.326, 23.432], [4.65, 9.448, 19.872], [4.635, 6.218, 18.436], [8.158, 10.574, 23.441], [4.654, 10.574, 23.444], [4.651, 9.204, 21.972], [2.947, 5.222, 19.344], [2.9, 10.612, 21.488], [1.311, 1.298, 19.42], [9.906, 2.836, 21.682], [2.897, 6.614, 23.065], [1.154, 3.954, 21.968], [9.962, 10.531, 19.272], [9.905, 10.614, 21.484], [9.899, 8.088, 21.675], [4.657, 2.516, 23.491], [1.146, 7.767, 23.495], [7.982, 6.582, 19.006], [5.991, 10.096, 17.339], [1.564, 6.611, 19.034], [2.904, 1.367, 23.071], [6.714, 1.992, 18.529], [9.807, 4.232, 17.817], [2.589, 9.831, 17.583], [1.156, 2.516, 23.498], [4.651, 7.764, 23.493], [1.933, 10.134, 11.91], [6.53, 4.372, 17.65], [6.398, 6.617, 23.06], [4.718, 4.113, 19.818], [6.396, 5.362, 21.476], [2.364, 10.655, 15.8], [8.151, 9.204, 21.968], [9.905, 1.365, 23.072], [1.41, 5.692, 14.591], [10.1, 6.882, 17.576], [6.245, 10.646, 19.218], [6.407, 2.837, 21.678], [8.147, 7.766, 23.492], [-0.272, 9.599, 17.593], [1.067, 4.222, 19.859], [1.149, 9.204, 21.968], [2.899, 8.087, 21.681], [4.327, 1.398, 18.992], [4.365, 4.76, 16.168], [1.15, 5.324, 23.442], [8.155, 2.517, 23.498], [8.087, 9.832, 19.724], [9.899, 6.618, 23.065], [9.592, 5.383, 14.014], [2.956, 7.767, 12.288], [6.642, 7.815, 14.091], [6.959, 9.84, 14.626], [6.132, 4.319, 14.694], [9.762, 9.317, 14.331], [5.967, 6.9, 16.147], [8.088, 6.577, 16.795], [4.68, 6.642, 11.666], [2.405, 3.878, 15.072], [8.178, 4.206, 19.875], [9.478, 1.813, 18.471], [1.148, 2.168, 16.433], [8.691, 7.464, 14.973], [1.307, 8.794, 15.613], [0.607, 0.69, 14.579], [2.528, 7.442, 14.428], [5.017, 6.209, 13.725], [3.924, 9.887, 14.898], [6.245, 2.368, 16.016]]}, "notes_on_the_results": {"known_limit": "Where our DFT code holds a lanthanide's 4f shell in the core, it uses pslibrary's PAW files with an added f projector. That projector was set by agreement with VASP, so a repeat in VASP isn't wholly independent. "}, "run_times": ["melt and quench of 2 cells with the learned potential PET-MAD, 64 runs (164 atoms): 1,967 to 5,433 s each on 4 vCPUs (AMD EPYC, Intel Xeon).", "r²SCAN relaxation in our DFT code, 128 runs (164 atoms): 155 to 978 s each on 16 vCPUs (AMD EPYC, Intel Xeon).", "HSE06 single point in our DFT code, 4 runs (164 atoms): 608 to 1,750 s each on 16 vCPUs (AMD EPYC, Intel Xeon)."]}